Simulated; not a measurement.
{"formula": "La4CoN", "space_group": "C2/m", "property": "relaxed structure and formation energy", "method": {"name": "r²SCAN+rVV10", "program": "dft", "known_error": "On layered crystals in our tests, it missed measured formation enthalpies by 0.08 eV per atom and volumes by 1.9% on average. Its competing phases and elements may have used any of our builds. Put on one zero, their energies agreed within 0.13 meV per atom in nine of ten, but about one magnetic run in fifty ended in another state."}, "notes": ["The hull is built from a list of measured and predicted phases of these elements, in the same method. Most of those were relaxed by a learned potential and then loosely by DFT, which in a few left the potential's cell as it was.", "In our tests the cohesive energies of 22 transition metals missed by 0.4 eV per atom on average, and a compound carries its elements' errors in proportion.", "The states at the Fermi level are averaged over about 0.1 eV.", "A label such as La1 counts that element's sites, in the structure's order.", "Our list of phases has no other structure of this formula, so none was compared."], "caution": "Some of these results are doubtful; see the notes after them.", "structure": {"cell": {"a": 13.35, "b": 3.971, "c": 6.559, "beta": 104.36}, "sites": [["La", "4i", 0.1094, 0, 0.3851], ["La", "4i", 0.3846, 0, 0.1485], ["Co", "2a", 0, 0, 0], ["N", "2d", 0, 0.5, 0.5]], "relaxed_in": "r²SCAN+rVV10", "before_relaxation": {"source": "a calculated one from the Alexandria database", "space_group": "C2/m", "cell": {"a": 13.312, "b": 3.931, "c": 6.694, "beta": 101.95}, "sites": [["La", "4i", 0.1082, 0, 0.3796], ["La", "4i", 0.386, 0, 0.1592], ["Co", "2a", 0, 0, 0], ["N", "2d", 0, 0.5, 0.5]]}}, "values": {"formation_energy_eV_per_atom": -0.471, "energy_above_hull_meV_per_atom": 93, "cohesive_energy_eV_per_atom": 4.92, "band_gap_eV": 0.0, "states_at_fermi_level_per_eV_per_atom": 0.73, "unenhanced_sommerfeld_coefficient_mJ_per_K2_per_mol_of_atoms": 1.72, "density_g_per_cm3": 6.2, "volume_Å3_per_atom": 28.07, "magnetic_order": "ferromagnetic", "kind_of_order_is_decided_in_this_method": false, "net_moment_μB_per_formula_unit": 0.42, "dimensions_of_bonding": 2, "is_polar": false, "nearest_neighbours_Å": {"La–N": 2.43, "La–Co": 2.59}, "neighbours": {"La1": "1 Co at 2.59 Å, 2 N at 2.68 Å and 9 La at 3.60 to 4.04 Å", "La2": "1 N at 2.43 Å, 2 Co at 2.83 Å and 11 La at 3.61 to 4.15 Å", "Co": "6 La (2 at 2.59 and 4 at 2.83 Å) [octahedron, angles 84 to 96°]", "N": "6 La (2 at 2.43 and 4 at 2.68 Å) [NLa₆ octahedron, uneven bonds, angles 84 to 96°]"}, "shortest_distances_of_other_pairs_Å": {"Co–Co": 3.97}, "lowest_mixture_of_other_formulas": [{"formula": "La4Co", "space_group": "I4_1/amd", "share_of_atoms": 0.463, "formation_energy_eV_per_atom": -0.035, "structure_is_from": "Alexandria"}, {"formula": "La4N3", "space_group": "R-3m", "share_of_atoms": 0.389, "formation_energy_eV_per_atom": -1.388, "structure_is_from": "OQMD"}, {"formula": "LaCo", "space_group": "P6_3/mmc", "share_of_atoms": 0.148, "formation_energy_eV_per_atom": -0.054, "structure_is_from": "our own calculations"}], "energy_above_that_mixture_meV_per_atom": 93}, "notes_on_the_results": {"notes": ["DFT reaches this structure both by itself and after a learned potential has taken the relaxation's first steps. No distortion of lower symmetry was looked for, except any that an order of spins or orbitals brings, so the crystal may be unstable against one.", "The strongest bonds, judged by their lengths, form layers, and the shortest contact between those is La–La at 4.15 Å.", "The formation energy is relative to double hcp La, ferromagnetic fcc Co (lower in r²SCAN+rVV10 than its usual form) and N₂ molecules.", "The magnetic order is undecided, since no order with opposed spins was tried. DFT often gives a metal weak moments that the real one lacks, so this one's may not be real."]}, "run_times": {"relaxation_and_ground_state": ["The learned potential PET-OMat, first guess at the structure, which DFT may not use (6 atoms): 7 s on 4 vCPUs (Intel Xeon).", "r²SCAN+rVV10 single point, 3 runs (6 atoms): from 11 s (225 k-points, light settings) to 25 s (72 k-points, spin-polarised) on 4 vCPUs (AMD EPYC), summing to 58 s.", "r²SCAN+rVV10 single point, 4 runs (6 atoms): from 12 s (540 k-points) to 38 s (540 k-points, spin-polarised) on 16 vCPUs (AMD EPYC), summing to 90 s.", "r²SCAN+rVV10 relaxation, 6 runs (6 atoms): from 15 s (240 k-points, 6 steps) to 85 s (240 k-points, spin-polarised, 13 steps) on 16 vCPUs (AMD EPYC), summing to 4.3 min.", "r²SCAN+rVV10 single point with band energies (6 atoms, 540 k-points, bands at 366 k-points, spin-polarised): 55 s on 16 vCPUs (AMD EPYC).", "Together these used 1.9 vCPU-hours."]}}